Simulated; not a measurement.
{"material": "amorphous Zr₆₆Si₁₈W₁₆", "family": "amorphous metals", "design": {"base": "Zr", "second": "W", "second_percent": 16, "third": "Si", "third_percent": 18, "fourth": null, "fourth_percent": 0}, "nominal_atomic_percent": {"Si": 18.0, "W": 16.0, "Zr": 66.0}, "method": "One cell of this glass, which learned potentials quenched from the melt and DFT then relaxed. One cell's values scatter about the glass's. So fast a quench leaves more disorder than a real glass has, and the composition may really crystallise or unmix. VASP then calculated the cells in r²SCAN at one k-point, without spin. A cell counts as relaxed if no force is over 0.15 eV/Å. For the moduli, our DFT code relaxed the atoms of this cell further, to a tolerance of 0.01 eV/Å, in r²SCAN at one k-point, at VASP's volume and with spin treated as in VASP. No atom moved by more than 0.02 Å. Our DFT code then relaxed the atoms again under each of six strains, at ±1%. A cell gives no moduli if an atom then moves by over 0.15 Å. One k-point is coarse for a metal, so a finer mesh could move the moduli either way. The moduli are Voigt's averages, an upper bound. Neighbours are counted within the mean of their solid-angle shells, and their means are over the atoms. The mean bond length averages each kind of bond's median. The formation energy is from the elements' crystals and molecules, whose runs had their own cutoff and k-meshes, with no correction.", "check_against_measurements": {"summary": "Against measurements on amorphous metals, this method's mean error, and its root-mean-square error in a change, were: density 3% high and 9% (31 cases); Young's modulus 9% low and 17% (58 cases, and 2 with no value). Over amorphous materials of all sorts, they were 1% high and 2% for 50 bond lengths, and 1% high and 13% for 53 coordination numbers. No formation energy or thermal conductivity was compared. Magnetisations were compared almost only for alloys rich in Fe, Co and Ni. The spins start parallel, so a dilute alloy can keep a moment here and really be no ferromagnet, as Co₄₅Y₅₅ did, with 0.12 T. Moduli for which DFT relaxed the atoms under strain, as here, weren't compared with measurements. In those that were, a learned potential proposed how the atoms shift, which relaxes them less fully, and so gives stiffer values. So this record's method is probably further below measured moduli, on average, than that comparison shows.", "properties": {"density": {"bar": "missed, with an error in a change of 9%, against a bar of 5.5% and 80% for predicting no change", "least_change_taken_as_resolved": "10%"}, "Young's modulus": {"bar": "unchecked", "least_change_taken_as_resolved": "22%"}}}, "atoms_in_the_cell": {"Si": 18, "W": 16, "Zr": 66}, "density_g_per_cm3": 7.728, "youngs_modulus_gpa": 100.459, "mean_coordination": 12.16, "mean_bond_length_angstrom": 3.075, "formation_energy_ev_per_atom": -0.174, "bulk_modulus_gpa": 118.695, "shear_modulus_gpa": 36.962, "failures": [], "structure_from_the_learned_potential": {"cubic_cell_side_angstrom": 12.697, "positions_angstrom": {"Si": [[9.695, 2.439, 6.61], [7.411, 12.001, 0.922], [6.553, 0.732, 4.376], [2.177, 0.71, 2.999], [5.057, 9.673, 3.418], [8.524, 12.307, 9.218], [11.448, 2.084, 2.928], [1.299, 5.64, 1.107], [7.264, 7.973, 12.423], [5.012, 9.687, 7.799], [3.902, 5.746, 7.175], [11.845, 11.595, 0.447], [9.567, 4.875, 9.964], [12.222, 8.814, 6.98], [6.701, 4.511, 3.065], [0.426, 4.586, 5.6], [3.601, 10.199, 1.301], [3.784, 1.731, 8.495]], "W": [[1.309, 7.465, 5.109], [0.746, 9.288, 9.214], [0.186, 5.966, 3.4], [2.482, 3.478, 6.697], [7.534, 10.083, 8.25], [2.131, 12.15, 0.761], [0.943, 4.4, 9.889], [10.165, 6.529, 2.873], [5.217, 1.257, 6.5], [9.323, 8.693, 3.934], [1.509, 3.648, 12.297], [8.399, 5.994, 4.535], [8.968, 3.463, 2.407], [7.566, 0.747, 11.456], [6.097, 9.86, 0.99], [2.783, 5.345, 4.891]], "Zr": [[10.271, 12.674, 11.185], [5.031, 12.142, 12.238], [7.497, 3.104, 5.234], [1.27, 3.312, 3.226], [5.752, 3.679, 7.763], [3.666, 5.17, 12.044], [5.064, 11.371, 5.684], [11.912, 7.482, 1.117], [10.897, 0.625, 8.177], [1.375, 7.233, 11.227], [8.645, 7.871, 9.943], [9.319, 6.279, 0.013], [1.032, 1.776, 8.501], [3.474, 7.757, 9.225], [11.362, 7.084, 9.009], [5.668, 2.601, 11.066], [10.626, 4.029, 4.585], [2.57, 0.637, 5.806], [11.463, 4.255, 1.371], [8.638, 5.205, 7.332], [2.247, 9.619, 6.847], [8.029, 10.618, 11.286], [12.192, 9.077, 4.019], [6.748, 5.473, 10.359], [12.392, 1.731, 5.61], [2.964, 11.743, 8.646], [6.932, 8.854, 5.525], [8.39, 2.387, 9.084], [11.552, 2.614, 10.68], [5.861, 12.477, 9.118], [4.437, 7.807, 0.063], [12.257, 12.158, 3.147], [2.341, 10.644, 3.804], [6.943, 7.611, 2.562], [8.784, 3.219, 12.205], [4.723, 12.346, 2.653], [5.756, 9.202, 10.389], [6.539, 5.119, 0.5], [9.53, 9.725, 1.322], [2.681, 7.719, 2.659], [4.001, 5.032, 2.293], [4.092, 8.07, 5.561], [4.425, 2.713, 4.189], [3.557, 2.099, 0.992], [1.288, 6.372, 7.676], [0.914, 9.733, 1.127], [0.186, 11.552, 6.702], [11.21, 6.59, 5.74], [10.123, 10.853, 5.589], [9.291, 8.265, 6.974], [11.557, 9.248, 11.405], [5.7, 5.671, 5.192], [6.197, 7.138, 7.943], [6.794, 1.929, 1.837], [9.433, 0.963, 4.241], [9.74, 0.747, 1.255], [11.585, 4.036, 7.887], [10.516, 10.332, 8.828], [0.33, 11.93, 10.521], [2.637, 1.187, 11.026], [3.447, 4.291, 9.387], [2.695, 10.158, 11.265], [11.835, 5.453, 11.459], [7.592, 11.038, 3.456], [0.21, 1.461, 0.63], [7.875, 0.023, 6.651]]}}, "structure_relaxed_by_dft": {"cubic_cell_side_angstrom": 12.671, "positions_angstrom": {"Si": [[9.62, 2.485, 6.636], [7.449, 12.009, 0.894], [6.526, 0.741, 4.344], [2.167, 0.666, 3.045], [5.052, 9.614, 3.372], [8.51, 12.277, 9.193], [11.461, 2.079, 2.959], [1.255, 5.566, 1.048], [7.255, 7.984, 12.39], [5.006, 9.625, 7.736], [3.876, 5.707, 7.174], [11.828, 11.573, 0.523], [9.519, 4.878, 9.908], [12.198, 8.823, 6.934], [6.671, 4.516, 3.026], [0.395, 4.577, 5.607], [3.626, 10.156, 1.318], [3.717, 1.647, 8.489]], "W": [[1.303, 7.483, 5.072], [0.794, 9.262, 9.167], [0.205, 5.933, 3.369], [2.399, 3.446, 6.751], [7.52, 10.065, 8.219], [2.102, 12.078, 0.802], [0.981, 4.552, 9.834], [10.148, 6.499, 2.841], [5.193, 1.216, 6.507], [9.358, 8.728, 3.86], [1.535, 3.575, 12.201], [8.368, 5.998, 4.52], [8.94, 3.529, 2.384], [7.614, 0.768, 11.429], [6.131, 9.891, 0.998], [2.765, 5.306, 4.872]], "Zr": [[10.292, 12.528, 11.188], [5.026, 12.148, 12.201], [7.429, 3.113, 5.213], [1.294, 3.291, 3.248], [5.717, 3.643, 7.749], [3.639, 5.204, 12.09], [5.04, 11.334, 5.649], [11.929, 7.461, 1.113], [10.874, 0.694, 8.22], [1.394, 7.19, 11.264], [8.624, 7.86, 9.854], [9.323, 6.318, 0.007], [0.991, 1.843, 8.582], [3.447, 7.743, 9.244], [11.35, 7.109, 8.926], [5.673, 2.62, 11.068], [10.587, 4.034, 4.599], [2.506, 0.606, 5.874], [11.499, 4.214, 1.355], [8.629, 5.218, 7.292], [2.267, 9.629, 6.747], [8.022, 10.541, 11.248], [12.171, 9.067, 4.028], [6.692, 5.442, 10.29], [12.33, 1.756, 5.662], [2.945, 11.581, 8.635], [6.908, 8.869, 5.509], [8.344, 2.411, 9.095], [11.555, 2.63, 10.821], [5.832, 12.472, 9.151], [4.447, 7.844, 0.021], [12.187, 12.109, 3.2], [2.335, 10.552, 3.762], [7.004, 7.594, 2.565], [8.723, 3.298, 12.206], [4.734, 12.296, 2.622], [5.784, 9.162, 10.32], [6.508, 5.153, 0.469], [9.583, 9.748, 1.293], [2.625, 7.627, 2.529], [3.961, 4.973, 2.333], [4.057, 7.995, 5.468], [4.38, 2.637, 4.192], [3.553, 2.084, 1.002], [1.306, 6.414, 7.615], [0.924, 9.653, 1.102], [0.145, 11.55, 6.7], [11.2, 6.616, 5.684], [10.027, 10.84, 5.622], [9.243, 8.228, 6.872], [11.539, 9.188, 11.358], [5.699, 5.651, 5.183], [6.178, 7.077, 7.925], [6.744, 1.941, 1.796], [9.405, 0.999, 4.247], [9.758, 0.826, 1.226], [11.554, 4.036, 7.922], [10.496, 10.32, 8.816], [0.334, 11.89, 10.552], [2.658, 1.086, 11.018], [3.477, 4.249, 9.411], [2.74, 10.133, 11.263], [11.777, 5.522, 11.389], [7.612, 11.008, 3.425], [0.26, 1.431, 0.692], [7.817, 0.082, 6.659]]}}, "run_times": ["tight r²SCAN relaxation in our DFT code, 6 runs (100 atoms): 21 to 73 s each on 16 vCPUs (AMD EPYC, Intel Xeon).", "r²SCAN relaxations in our DFT code at a strain of each sign, 31 runs (100 atoms): 48 to 246 s each on 16 vCPUs (AMD EPYC, Intel Xeon)."]}